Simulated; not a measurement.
{"formula": "KCr3O8", "space_group": "C2/m", "property": "Raman spectrum", "method": {"name": "harmonic modes at Γ, from force constants by displacements in r²SCAN+U, and Raman tensors by perturbation theory in PBEsol, with Placzek's formula for a powder's areas at 532 nm and 300 K, off resonance", "program": "The DFT code, with our own scripts for the modes, their symmetries and their areas", "known_error": "In our tests on 11 magnets with a gap, ten of them with a U, half of 62 measured Raman lines were met within 1.2%, and nine in ten within 3.8%."}, "notes": ["Strongest means of largest area. Widths aren't calculated, and a narrow line may stand taller.", "At third order the DFT code takes a magnet only in a GGA without a U, whose gap is usually far too narrow, and the response may then be several times too large. So the lines' areas, the permittivity and any longitudinal frequency are unsettled, and nothing that rests on them counts as a value.", "Only a few kinds of bond are examined in naming a mode's motion, so it may also stretch others.", "The magnetic order has less symmetry than the atoms, and the modes are averaged over its domains, so any splitting that it causes is left out.", "Scattering by magnons is left out.", "Wavevectors q are in the reciprocal axes of the conventional cell.", "The remaining notes are on the crystal's structure and ground state.", "In our tests on oxides, the gap in r²SCAN with a U missed measured ones by 0.5 eV on average, and was about as often too wide as too narrow.", "r²SCAN+U can choose the wrong magnetic order, or give one to a crystal that really has none."], "caution": "Some of these results are doubtful; see the notes after them.", "values": {"lines_allowed_by_symmetry": 15, "strongest_line_cm-1": null, "strongest_line_percent_of_area": null, "strongest_line_efficiency_1e-9_per_cm_per_sr": null, "total_efficiency_1e-9_per_cm_per_sr": null, "lines": [{"frequency_cm-1": 93, "symmetry": "Bg", "area_percent_of_strongest": null, "kinetic_energy_and_motion": "O 100%"}, {"frequency_cm-1": 120, "symmetry": "Ag", "area_percent_of_strongest": null, "kinetic_energy_and_motion": "O 67%, Cr 33%"}, {"frequency_cm-1": 138, "symmetry": "Bg", "area_percent_of_strongest": null, "kinetic_energy_and_motion": "O 62%, Cr 38%"}, {"frequency_cm-1": 159, "symmetry": "Ag", "area_percent_of_strongest": null, "kinetic_energy_and_motion": "O 59%, Cr 41%"}, {"frequency_cm-1": 220, "symmetry": "Bg", "area_percent_of_strongest": null, "kinetic_energy_and_motion": "O 97%"}, {"frequency_cm-1": 283, "symmetry": "Ag", "area_percent_of_strongest": null, "kinetic_energy_and_motion": "O 72%, Cr 28%"}, {"frequency_cm-1": 378, "symmetry": "Ag", "area_percent_of_strongest": null, "kinetic_energy_and_motion": "O 98%"}, {"frequency_cm-1": 397, "symmetry": "Ag", "area_percent_of_strongest": null, "kinetic_energy_and_motion": "O 79%, Cr 21%"}, {"frequency_cm-1": 402, "symmetry": "Bg", "area_percent_of_strongest": null, "kinetic_energy_and_motion": "O 94%"}, {"frequency_cm-1": 436, "symmetry": "Bg", "area_percent_of_strongest": null, "kinetic_energy_and_motion": "O 78%, Cr 22%"}, {"frequency_cm-1": 461, "symmetry": "Ag", "area_percent_of_strongest": null, "kinetic_energy_and_motion": "O 85%"}, {"frequency_cm-1": 846, "symmetry": "Bg", "area_percent_of_strongest": null, "kinetic_energy_and_motion": "O 69%, Cr 31%; stretches Cr–O"}, {"frequency_cm-1": 876, "symmetry": "Ag", "area_percent_of_strongest": null, "kinetic_energy_and_motion": "O 81%, Cr 19%; stretches Cr–O"}, {"frequency_cm-1": 944, "symmetry": "Ag", "area_percent_of_strongest": null, "kinetic_energy_and_motion": "O 89%; stretches Cr–O"}, {"frequency_cm-1": 1034, "symmetry": "Ag", "area_percent_of_strongest": null, "kinetic_energy_and_motion": "O 69%, Cr 31%; stretches Cr–O"}], "optical_modes_by_where_symmetry_allows_them": {"Raman": "9Ag + 6Bg", "infrared": "7Au + 11Bu"}, "mean_electronic_permittivity_in_PBEsol": null}, "structure": {"cell": {"a": 8.557, "b": 5.449, "c": 7.655, "beta": 95.12}, "sites": [["K", "2a", 0, 0, 0], ["Cr", "2c", 0, 0, 0.5], ["Cr", "4i", 0.374, 0, 0.7043], ["O", "4i", 0.2258, 0, 0.5537], ["O", "4i", 0.3167, 0, 0.897], ["O", "8j", 0.0179, 0.2489, 0.3183]], "relaxed_in": "r²SCAN+U (U = 1 eV on Cr)", "starting_structure": "a measured one from the Crystallography Open Database"}, "ground_state": {"method": "r²SCAN+U", "program": "dft", "energy_above_hull_meV_per_atom": 0, "magnetic_order": "antiferromagnetic"}, "notes_on_the_results": {"notes": ["By the unsettled areas, the line of largest area, at 944 cm⁻¹ and of symmetry Ag, has an efficiency of 22486 × 10⁻⁹ per cm and steradian, and 45% of the area of all the lines. Together, they have 50150 × 10⁻⁹ per cm and steradian.", "In the vibration at 944 cm⁻¹, with the largest move of an atom taken as 0.1 Å, the first-order changes of length include +0.02 to +0.12 Å for Cr–O (1.60 to 1.67 Å long, and changing most at 1.64) and −0.03 to 0.00 Å for K–O (2.78 to 3.21 Å long, and changing most at 2.89).", "For the three strongest lines by the unsettled areas, the sites with at least 15% of the kinetic energy are: O1 (70%) in the Ag line at 944 cm⁻¹; O3 (75%) and Cr2 (19%) in the Ag line at 876 cm⁻¹; O3 (36%), Cr2 (28%) and O2 (24%) in the Ag line at 283 cm⁻¹. An element's sites are numbered in the structure's order.", "With a least direct gap of only 0.96 eV in PBEsol, the Raman strengths are rough, and in our test a gap of 1.2 eV gave ZnO the wrong strongest line. They grow fast as a gap narrows, so any error in the gap shows in them, and a laser of 2.33 eV that is near the real gap, or above it, gives other strengths, by resonance.", "Its harmonic spectrum, by frozen waves, leaves it unsettled whether any mode is imaginary. The lowest came out at 12i cm⁻¹ at q = (1, 0, 1/2)."]}, "run_times": {"this_property": ["r²SCAN+U finite-difference Γ-point phonons with their ground state (24 atoms, 48 k-points, spin-polarised): 9.9 min on 16 vCPUs (AMD EPYC).", "PBEsol single point, 2 runs (24 atoms, spin-polarised): 10 s (32 k-points) and 13 s (112 k-points) on 16 vCPUs (Intel Xeon).", "PBEsol DFPT Raman tensors and χ⁽²⁾ with their ground state (24 atoms, 45 k-points, 192-point k-mesh for the field's response in a reduced basis, spin-polarised): 90 min on 32 vCPUs (Intel Xeon).", "PBEsol single point with band energies, 2 runs (24 atoms, 112 k-points, spin-polarised): 16 s (bands at 51 k-points) and 51 s (bands at 192 k-points) on 16 vCPUs.", "Together these used 51 vCPU-hours."]}}